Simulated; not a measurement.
{"material": "amorphous Ta₅₃Bi₄₇ oxide", "nominal_atomic_percent": {"Bi": 15.51, "O": 67.0, "Ta": 17.49}, "how_its_cells_were_made": "The learned potential PET-MAD-S 1.6 cooled 6 melts of about 101 atoms (starting temperature 4100 to 4500 K) at 91 to 99 K/ps, with its pressure corrected to DFT's, to 45% of their starting temperature, and then to 300 K in a few ps. VASP, in r²SCAN+rVV10 without spin, then relaxed each glass's atoms and volume at 0 K. Springs kept the hot anions from pairing. So fast a quench leaves more disorder than a real glass has, and the composition may really crystallise or unmix.", "cells": 6, "density": {"method": "The volume that VASP's r²SCAN+rVV10 gave after the learned potential's quench.", "known_error": "It was 4% from the measured density (root mean square) in 45 oxide glasses and dense films.", "g_per_cm3": 8.28}, "thermal_conductivity": {"method": "Calculated by the harmonic theory of Allen and Feldman, in r²SCAN+rVV10 without spin, by our plane-wave PAW DFT code. That relaxed each cell's atoms again at its volume, to 0.003 eV/Å, and found its force constants by perturbation theory, at 500 eV and Γ. They were interpolated to 4×4×4 wavevectors, with the long-ranged forces of the Born charges. A mode's diffusivity sums its couplings to the others by the heat flux, and we gave that sum's delta function a Gaussian's standard deviation of 0.9 to 0.97 meV, which is four spacings of the lower half of the modes. The modes have Bose–Einstein statistics, and the structure is frozen at every temperature. Anharmonicity, the long free paths of sound waves, any electrons' heat and a film's interfaces are left out.", "known_error": "It usually reads low, and it failed its check on films. For about 55 bulk oxide glasses at room temperature, it gave a median 0.8 of the measured value, and 0.65 to 1.1 for eight in ten. About a quarter of those were measured as diffusivities, which we multiplied by our own heat capacities. For 19 oxide and nitride films the median was 0.8 too, but that range was 0.5 to 1.6, and it predicted the changes between one laboratory's films no better than assuming none. In–Zn and In–Ga–Zn oxides read 0.45 to 0.75, and no oxide of Hf or Zr could be checked. Other temperatures are nearly unchecked, and the cold values can be much lower still, as Si₃N₄'s was at 100 K.", "numerical_tests": "In tests on three to fourteen oxide cells each, other k-points, a higher cutoff or HSE06 moved the value at 300 K by under 2%. Twice the atoms moved Al₂O₃'s by 2%, and SiO₂'s by −1 ± 8%. VASP's force constants, with our own sum, agreed within 3% in two cells.", "cautions": ["Some of these results are doubtful; see the notes after them."], "at_300_k_w_per_m_k": 0.607, "its_standard_error_over_the_cells": 0.007, "by_cell_at_300_k_w_per_m_k": {"1": 0.605, "2": 0.579, "3": 0.595, "4": 0.623, "5": 0.62, "6": 0.618}, "thermal_diffusivity_at_300_k_mm2_per_s": 0.281, "by_temperature_w_per_m_k": {"100 K": 0.32, "150 K": 0.428, "200 K": 0.507, "250 K": 0.565, "300 K": 0.607, "400 K": 0.66, "500 K": 0.69, "600 K": 0.708}, "notes_on_the_results": {"cautions": ["In cell 6, some interpolated modes away from Γ are imaginary, and are left out."]}}, "minimum_thermal_conductivity": {"method": "Cahill and Pohl's formula, for comparison, with the speeds of sound from Voigt's averages of VASP's r²SCAN+rVV10 elastic constants. For those a learned potential proposed how the ions follow a strain.", "known_error": "For about 75 oxides and nitrides, the value at 300 K was a median 1.0 times the measured one, and 0.7 to 1.6 for eight in ten. Such cells' Young's moduli average about a fifth under the measured ones, so the speeds are probably a tenth low.", "longitudinal_and_transverse_speeds_km_per_s": [3.34, 1.79], "at_300_k_w_per_m_k": 0.6, "at_high_temperature_w_per_m_k": 0.63}, "thermodynamics": {"method": "Our harmonic sums over the same r²SCAN+rVV10 modes of our DFT code, at constant volume.", "known_error": "They weren't checked against measurements. They leave out anharmonicity, expansion, the glass transition and the configurational entropy.", "heat_capacity_j_per_g_k": {"100 K": 0.13, "150 K": 0.178, "200 K": 0.215, "250 K": 0.241, "300 K": 0.261, "400 K": 0.286, "500 K": 0.301, "600 K": 0.31}, "vibrational_entropy_at_300_k_j_per_k_and_mole_of_atoms": 24.3, "zero_point_energy_mev_per_atom": 62.0}, "vibrations": {"method": "Our sums over the same harmonic r²SCAN+rVV10 modes and Allen–Feldman diffusivities of our DFT code, with the cells pooled. A participation ratio is 1 where all atoms share a mode's energy equally.", "known_error": "They weren't checked against measurements. In four cells of various glasses, VASP's wavenumbers agreed within about 5 cm⁻¹ (root mean square). So small a cell describes the lowest band poorly, and overstates a localised mode's participation ratio.", "columns": ["per cent of the modes", "their mean diffusivity in mm²/s", "per cent of the conductivity at 300 K", "their mean participation ratio at Γ", "per cent of the infrared intensity at Γ, by the Born charges of every cell"], "by_wavenumber_per_cm": {"0 to 50": [5.2, 0.477, 11.3, 0.21, 0.4], "50 to 100": [12.3, 0.304, 16.8, 0.24, 1.9], "100 to 150": [10.4, 0.253, 11.6, 0.33, 3.5], "150 to 200": [8.9, 0.222, 8.5, 0.36, 3.9], "200 to 250": [8.2, 0.255, 8.6, 0.35, 5.8], "250 to 300": [7.2, 0.288, 8.1, 0.35, 11.2], "300 to 350": [7.1, 0.318, 8.4, 0.33, 9.6], "350 to 400": [6.4, 0.281, 6.3, 0.29, 7.7], "400 to 450": [5.7, 0.249, 4.6, 0.24, 6.6], "450 to 500": [4.9, 0.222, 3.3, 0.2, 6.5], "500 to 550": [3.8, 0.217, 2.3, 0.17, 8.0], "550 to 600": [3.7, 0.294, 2.7, 0.18, 8.3], "600 to 650": [3.6, 0.295, 2.4, 0.19, 8.3], "650 to 700": [3.6, 0.277, 2.0, 0.2, 7.3], "700 to 750": [2.4, 0.323, 1.4, 0.19, 4.9], "750 to 800": [1.5, 0.343, 0.9, 0.14, 2.0], "800 to 850": [2.0, 0.152, 0.4, 0.16, 1.6], "850 to 900": [1.9, 0.092, 0.2, 0.1, 1.6], "900 to 950": [1.0, 0.066, 0.1, 0.07, 0.6], "950 to 1000": [0.2, 0.023, 0.0, 0.05, 0.2]}}, "dielectric_response": {"method": "Perturbation theory in r²SCAN+rVV10 by our DFT code, on a shifted 2×2×2 mesh, with the ions' part from the harmonic modes at Γ. One soft mode can dominate that part in a cell, so these are medians over every cell.", "known_error": "These weren't themselves checked against measurements. In 356 oxide cells both constants were a median 2% above those of a method in VASP, whose static constant erred by about 25% against measured oxides. That one was 1.6 to 1.8 times too high for five of nine films with much La or Zr, and only 0.4 to 0.6 of the four highest measured constants, those of Nb₂O₅, SrTa₂O₆, LaLuO₃ and a bismuth borate.", "electronic_dielectric_constant": 4.82, "static_dielectric_constant": 28.2, "mean_born_charges_e": {"Bi": 4.39, "O": -2.61, "Ta": 6.07}}, "run_times": ["r²SCAN+rVV10 relaxation, perturbation theory with a field and Allen–Feldman sums in our DFT code, 6 runs (97 to 103 atoms): 597 to 868 s each on 16 vCPUs (AMD EPYC)."]}